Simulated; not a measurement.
{"material": "amorphous SiO₂/largely crystalline HfO₂ with an oxide layer of Nb, at 10.9×10¹⁴ cations/cm²", "family": "thinner and thicker dipole layers between amorphous silica and largely crystalline hafnia", "design": {"dopant": "Nb", "codopant": null, "share": 50, "cations": 12}, "added_cations_1e14_per_cm2": {"Nb": 10.88}, "method": "Learned potentials made this structure. NEP89 quenched the two films, and PET-MAD relaxed them, and then, with every mass set to 25 u, melted the middle of the stack at 5000 K, held it at 3200 K for 4.5 ps, cooled it to 1400 K in 9 ps and then to 100 K, and relaxed it. r²SCAN at 500 eV (PAW, Γ point, dipole correction) then relaxed it for up to 12 steps, towards 0.12 eV/Å. Atoms tagged 0 stayed where the potentials put them, and those tagged 2 moved as one body. The undoped stacks' and crystalline oxides' values were calculated beforehand in the DFT code, with the same PAW files. A threshold shift is the vacuum step of a blank, which is the same stack with a layer of HfO₂, less this stack's. The blank's layer has as many cations as this one. What HSE06 adds to the blank is taken from a blank with eight. No cell was tested for whether bonds still join the silica to the hafnia.", "check_against_measurements": "At this dose the method failed its check. With La, Al and Y, mean shifts from the blank were 0.37 V off, where predicting no shift gives 0.29, though the three came out in the measured order. From the stack with no layer, which wasn't the check's zero, they were 0.20 V off. The measured values were interpolated or scaled from other doses, and the other elements and quantities are unchecked at this one. No measured shift was compared for Nb.", "limits": "There is no silicon channel, gate metal or fixed charge, and the layer was put at the interface by hand. The potentials have no explicit long-range electrostatics. PET-MAD's energies favour large dipoles more than r²SCAN's do, so it probably exaggerates differences between layers. The slab's free faces can set its gap. The melt's height is fixed by an assumed volume for each oxide, which the added thickness mostly repeats.", "note": "This is one small glass. Its step scatters from glass to glass by 0.6 to 1.2 V, depending on the layer, so only the mean of many is a prediction. A state's shares are as the DFT code divides it among the atoms, and another division would give other shares.", "zero_of_the_shifts": "The blank only adds HfO₂ to HfO₂, which should shift nothing, yet its vacuum step lies 0.41 ± 0.05 V from that of the stack with no layer, for an unknown cause. So the zero of these shifts is unsure by about that much, and those from the blank were mostly more negative than the measured ones.", "threshold_shift_of_all_cells_V": {"mean": -0.447, "standard_error": 0.063, "cells": 127, "mean_from_the_stack_with_no_layer": -0.03}, "r2SCAN": {"vacuum_step_hafnia_less_silica_eV": 0.044, "slab_gap_eV": 2.217, "highest_filled_state_shares": {"O": 0.96, "Si": 0.0, "Hf": 0.04, "Nb": 0.0}, "lowest_empty_state_shares": {"O": 0.32, "Si": 0.03, "Hf": 0.0, "Nb": 0.65}, "threshold_shift_V": -1.481, "largest_force_left_eV_per_angstrom": 0.318, "dopants": {"Nb": {"effective_coordination_number": 5.19, "oxygen_bond_angstrom": 1.951, "share_of_its_oxygens_on_Si": 0.09, "share_of_its_oxygens_on_Hf": 0.47}}, "Si_O_Si_bridges": 46, "oxygens_on_one_Si": 4, "O_O_bonds": 0}, "structure_from_the_learned_potentials": {"cell_angstrom": [10.5, 10.5, 31.0], "elements": "O O O O Si O Si O O O O O Si O O Si Si Si O Si Si O O O Si O Si O O Si O O O Si O O O O O Si Si O O Si O O O O O Si Si O O O O O O Si Si O Si O O O Si Si O O Si O O Si O Hf Hf O O O O O O O O O O O O Hf O O Hf Hf O O O Hf Hf O O Hf O Hf Hf O Hf Hf Hf Hf O O Hf O Hf O O O O O O O O O O Hf O O O O Hf Hf Hf Hf O O O O Hf O Hf O O Hf O O O Nb Nb O O O O Nb O O O Nb Nb O O O Nb O Nb O O O Nb Nb O O O O O O O O Nb O O Nb Nb O O O O O", "tags": "010011110010000101000110111100010010000011101100100010111111000110101101212112222211122112221222111211121121112222121111211121222112122222212111111111111111111111111111111111111111111111", "positions_angstrom": [[7.958, 3.794, 7.507], [6.114, 8.546, 9.936], [5.118, 6.359, 5.207], [9.864, 5.05, 5.956], [3.049, 9.344, 9.48], [0.786, 2.923, 9.713], [2.81, 4.45, 10.829], [6.116, 10.316, 11.839], [9.252, 0.925, 7.658], [0.346, 1.408, 5.525], [0.291, 3.951, 15.414], [6.62, 9.999, 7.521], [1.799, 3.466, 8.469], [5.679, 4.941, 7.296], [5.818, 0.955, 5.348], [0.378, 7.626, 11.818], [1.825, 1.175, 6.203], [5.993, 8.696, 11.561], [1.164, 7.209, 6.414], [4.845, 2.131, 5.899], [5.746, 4.946, 5.663], [6.443, 3.794, 9.59], [9.026, 3.912, 10.275], [1.703, 10.051, 6.208], [0.049, 3.888, 10.851], [4.641, 8.066, 12.248], [8.084, 6.569, 11.654], [7.376, 5.107, 11.837], [5.318, 7.782, 7.536], [0.31, 5.913, 6.988], [3.46, 8.271, 5.862], [1.26, 5.034, 10.846], [8.858, 8.914, 8.687], [5.643, 9.071, 8.47], [1.91, 7.342, 12.295], [2.117, 8.838, 8.287], [7.311, 4.863, 5.198], [4.976, 3.59, 5.147], [1.847, 2.175, 7.491], [2.095, 8.552, 6.689], [9.432, 7.514, 9.233], [8.495, 3.556, 17.493], [7.64, 0.602, 9.788], [9.296, 1.217, 6.029], [1.475, 8.967, 14.982], [3.131, 3.939, 9.299], [4.357, 10.012, 8.788], [9.771, 6.56, 8.013], [8.267, 6.773, 10.064], [6.4, 3.652, 7.98], [5.002, 7.804, 5.936], [8.697, 2.614, 5.453], [0.231, 7.693, 10.199], [8.28, 0.032, 5.479], [10.136, 0.112, 10.083], [8.606, 0.386, 12.241], [3.734, 5.644, 11.407], [8.94, 0.024, 8.967], [7.316, 0.84, 11.376], [0.025, 9.125, 12.332], [6.719, 10.214, 5.884], [3.318, 1.574, 5.625], [5.481, 2.404, 7.409], [10.32, 3.79, 12.468], [10.068, 0.031, 11.701], [8.514, 4.124, 6.01], [2.634, 10.458, 10.618], [6.064, 8.851, 5.259], [7.487, 3.808, 10.832], [7.213, 7.82, 12.206], [1.253, 4.799, 7.72], [3.39, 7.229, 11.604], [6.305, 2.476, 24.03], [0.812, 9.528, 21.412], [7.77, 2.474, 25.422], [1.334, 0.106, 17.457], [1.542, 2.704, 20.676], [1.052, 5.976, 24.033], [1.052, 9.481, 24.029], [1.055, 2.479, 24.039], [9.028, 9.489, 23.832], [3.816, 7.73, 25.789], [4.409, 2.761, 20.495], [7.799, 4.877, 21.161], [0.39, 0.638, 19.77], [6.622, 4.222, 25.852], [3.779, 9.49, 23.833], [1.858, 1.627, 18.8], [2.528, 0.268, 21.533], [3.814, 4.228, 25.799], [5.192, 7.724, 24.323], [7.775, 5.973, 25.421], [7.356, 0.821, 22.252], [1.377, 7.729, 25.842], [9.03, 2.477, 23.84], [5.186, 0.726, 24.322], [7.17, 7.906, 19.375], [1.087, 8.632, 19.578], [2.488, 8.285, 21.807], [10.436, 0.729, 24.324], [5.635, 4.088, 22.304], [7.98, 9.532, 21.914], [4.274, 9.433, 21.536], [6.628, 7.724, 25.848], [6.055, 5.978, 21.668], [1.086, 4.675, 18.695], [7.775, 9.478, 25.418], [9.979, 2.476, 21.25], [10.341, 0.699, 22.249], [8.211, 2.327, 20.448], [2.524, 5.976, 25.418], [6.302, 9.476, 24.033], [2.523, 2.478, 25.427], [9.062, 4.228, 25.796], [6.353, 9.373, 20.562], [1.371, 0.726, 25.851], [0.984, 5.93, 20.354], [4.007, 5.595, 20.763], [0.012, 8.435, 17.098], [0.449, 1.333, 15.295], [9.062, 0.726, 25.797], [7.662, 7.407, 21.627], [5.502, 6.729, 15.368], [9.538, 6.034, 21.414], [6.619, 0.726, 25.848], [3.922, 8.714, 19.668], [3.813, 0.729, 25.795], [1.374, 4.23, 25.853], [10.44, 7.729, 24.32], [3.147, 2.106, 21.849], [2.554, 7.182, 20.163], [10.438, 4.226, 24.328], [5.118, 7.725, 22.257], [9.029, 5.979, 23.836], [9.067, 7.73, 25.789], [3.782, 5.974, 23.836], [2.524, 9.481, 25.417], [3.78, 2.481, 23.841], [5.187, 4.223, 24.327], [10.25, 4.221, 22.23], [6.303, 5.972, 24.036], [6.441, 2.411, 21.377], [10.321, 7.83, 22.201], [8.26, 9.067, 18.095], [0.211, 6.474, 14.663], [1.855, 0.139, 15.569], [7.669, 10.349, 16.649], [2.865, 0.709, 13.627], [4.989, 4.994, 17.45], [3.309, 7.912, 10.156], [9.641, 6.589, 12.267], [4.247, 6.659, 16.889], [3.123, 8.322, 17.164], [6.158, 6.173, 19.628], [7.639, 8.821, 15.495], [9.752, 4.697, 14.118], [10.178, 9.655, 18.503], [0.609, 5.926, 17.313], [7.653, 6.102, 17.379], [5.61, 8.071, 17.734], [9.528, 2.527, 16.277], [8.547, 3.469, 14.726], [7.294, 6.943, 15.782], [4.893, 0.898, 22.137], [3.049, 6.026, 18.5], [2.868, 3.534, 18.615], [4.444, 4.473, 19.25], [1.142, 7.215, 16.026], [9.223, 9.416, 20.369], [7.107, 2.428, 11.625], [0.574, 2.822, 17.747], [8.793, 6.549, 19.508], [6.018, 0.164, 17.411], [9.776, 4.214, 19.632], [8.076, 1.275, 15.562], [9.29, 0.705, 17.532], [2.433, 1.268, 12.009], [0.602, 1.198, 12.187], [2.952, 3.088, 11.759], [7.976, 4.729, 19.029], [4.289, 9.748, 17.832], [3.639, 0.233, 16.252], [6.308, 3.696, 19.369], [8.195, 6.02, 14.498], [2.844, 6.311, 15.688], [3.629, 0.634, 18.89]]}, "structure_after_r2SCAN": {"cell_angstrom": [10.5, 10.5, 31.0], "elements": "O O O O Si O Si O O O O O Si O O Si Si Si O Si Si O O O Si O Si O O Si O O O Si O O O O O Si Si O O Si O O O O O Si Si O O O O O O Si Si O Si O O O Si Si O O Si O O Si O Hf Hf O O O O O O O O O O O O Hf O O Hf Hf O O O Hf Hf O O Hf O Hf Hf O Hf Hf Hf Hf O O Hf O Hf O O O O O O O O O O Hf O O O O Hf Hf Hf Hf O O O O Hf O Hf O O Hf O O O Nb Nb O O O O Nb O O O Nb Nb O O O Nb O Nb O O O Nb Nb O O O O O O O O Nb O O Nb Nb O O O O O", "tags": "010011110010000101000110111100010010000011101100100010111111000110101101212112222211122112221222111211121121112222121111211121222112122222212111111111111111111111111111111111111111111111", "positions_angstrom": [[7.958, 3.794, 7.507], [6.155, 8.564, 9.921], [5.118, 6.359, 5.207], [9.864, 5.05, 5.956], [3.088, 9.259, 9.47], [0.735, 2.887, 9.616], [2.832, 4.328, 10.899], [6.21, 10.284, 11.856], [9.252, 0.925, 7.658], [0.346, 1.408, 5.525], [0.961, 2.91, 15.222], [6.62, 9.999, 7.521], [1.799, 3.466, 8.469], [5.679, 4.941, 7.296], [5.818, 0.955, 5.348], [0.405, 7.578, 11.766], [1.825, 1.175, 6.203], [6.058, 8.669, 11.552], [1.164, 7.209, 6.414], [4.845, 2.131, 5.899], [5.746, 4.946, 5.663], [6.445, 3.785, 9.588], [9.022, 3.924, 10.277], [1.703, 10.051, 6.208], [0.048, 3.768, 10.812], [4.677, 8.027, 12.176], [8.145, 6.536, 11.655], [7.366, 5.111, 11.824], [5.318, 7.782, 7.536], [0.31, 5.913, 6.988], [3.46, 8.271, 5.862], [1.274, 4.88, 10.947], [8.858, 8.914, 8.687], [5.643, 9.071, 8.47], [1.96, 7.331, 12.154], [2.117, 8.838, 8.287], [7.311, 4.863, 5.198], [4.976, 3.59, 5.147], [1.847, 2.175, 7.491], [2.095, 8.552, 6.689], [9.434, 7.51, 9.231], [9.291, 2.614, 17.522], [7.703, 0.605, 9.812], [9.296, 1.217, 6.029], [2.164, 8.018, 14.814], [3.116, 3.893, 9.333], [4.357, 10.012, 8.788], [9.771, 6.56, 8.013], [8.284, 6.761, 10.06], [6.4, 3.652, 7.98], [5.002, 7.804, 5.936], [8.697, 2.614, 5.453], [0.261, 7.678, 10.147], [8.28, 0.032, 5.479], [10.2, 0.105, 10.098], [8.717, 0.456, 12.248], [3.756, 5.556, 11.408], [8.991, 0.022, 8.988], [7.393, 0.836, 11.403], [0.024, 9.051, 12.319], [6.719, 10.214, 5.884], [3.318, 1.574, 5.625], [5.481, 2.404, 7.409], [10.345, 3.342, 12.347], [10.158, -0.008, 11.724], [8.514, 4.124, 6.01], [2.681, 10.3, 10.657], [6.064, 8.851, 5.259], [7.486, 3.808, 10.84], [7.27, 7.797, 12.194], [1.253, 4.799, 7.72], [3.45, 7.156, 11.522], [7.273, 1.404, 23.89], [1.777, 8.436, 21.241], [8.738, 1.401, 25.282], [2.023, -0.883, 17.248], [2.29, 1.474, 20.687], [2.02, 4.904, 23.893], [2.02, 8.408, 23.889], [2.023, 1.407, 23.899], [9.996, 8.417, 23.692], [4.784, 6.658, 25.648], [5.107, 1.666, 20.388], [8.74, 3.803, 21.227], [1.142, -0.497, 19.632], [7.59, 3.149, 25.712], [4.747, 8.418, 23.693], [2.536, 0.592, 18.703], [3.497, -0.859, 21.37], [4.782, 3.156, 25.659], [6.16, 6.652, 24.183], [8.742, 4.901, 25.281], [8.538, -0.05, 21.85], [2.345, 6.656, 25.701], [9.998, 1.405, 23.7], [6.154, -0.346, 24.182], [8.352, 6.755, 19.347], [1.981, 7.604, 19.383], [3.467, 7.188, 21.562], [11.404, -0.343, 24.184], [6.464, 3.025, 22.136], [8.945, 8.546, 21.775], [5.271, 8.338, 21.348], [7.595, 6.652, 25.708], [6.991, 4.928, 21.543], [1.834, 3.682, 18.535], [8.742, 8.406, 25.278], [10.659, 1.397, 21.251], [11.233, -0.464, 22.104], [8.974, 1.557, 20.115], [3.492, 4.904, 25.278], [7.27, 8.403, 23.893], [3.491, 1.405, 25.287], [10.03, 3.156, 25.656], [7.316, 8.292, 20.517], [2.338, -0.346, 25.711], [1.918, 4.877, 20.227], [4.908, 4.599, 20.525], [0.802, 7.39, 16.944], [0.943, 0.287, 15.169], [10.029, -0.347, 25.657], [8.665, 6.343, 21.515], [6.303, 5.412, 15.202], [10.522, 4.942, 21.362], [7.587, -0.346, 25.707], [4.905, 7.681, 19.432], [4.78, -0.343, 25.655], [2.342, 3.158, 25.713], [11.407, 6.657, 24.18], [3.921, 0.999, 21.773], [3.406, 6.19, 19.864], [11.406, 3.153, 24.187], [6.072, 6.654, 22.129], [9.997, 4.907, 23.696], [10.034, 6.658, 25.649], [4.75, 4.902, 23.696], [3.491, 8.409, 25.277], [4.747, 1.409, 23.701], [6.154, 3.15, 24.187], [11.206, 3.121, 22.144], [7.271, 4.9, 23.896], [7.176, 1.387, 21.156], [11.307, 6.776, 22.059], [8.997, 8.024, 17.875], [1.056, 5.475, 14.42], [2.5, -0.807, 15.366], [8.322, 9.432, 16.586], [3.214, 0.308, 13.567], [5.782, 3.883, 17.372], [3.418, 7.796, 10.044], [9.69, 6.572, 12.234], [5.002, 5.506, 16.66], [3.75, 7.153, 17.032], [7.187, 5.148, 19.558], [8.176, 8.019, 15.352], [10.257, 3.892, 14.193], [10.938, 8.625, 18.289], [1.371, 4.896, 17.094], [8.446, 5.354, 17.377], [6.24, 6.956, 17.226], [10.274, 1.553, 16.154], [9.101, 2.665, 14.897], [7.91, 6.14, 15.85], [5.881, -0.174, 21.991], [3.791, 4.886, 18.28], [3.535, 2.463, 18.574], [5.16, 3.378, 19.119], [1.958, 6.177, 15.844], [10.033, 8.178, 20.124], [7.12, 2.419, 11.627], [1.321, 1.797, 17.571], [9.835, 5.324, 19.432], [6.654, -0.911, 17.394], [10.744, 3.051, 19.677], [8.688, 0.396, 15.546], [9.993, -0.302, 17.449], [2.629, 1.072, 12.076], [0.817, 0.998, 12.285], [3.033, 2.939, 11.772], [8.849, 3.488, 19.13], [4.934, 8.638, 17.605], [4.301, -0.914, 15.957], [7.009, 2.626, 19.357], [8.993, 5.312, 14.567], [3.604, 5.246, 15.411], [4.253, -0.447, 18.611]]}, "run_times": ["melt and quench of 2 cells with the learned potential PET-MAD, 64 runs (186 atoms): 3,165 to 6,610 s each on 4 vCPUs (AMD EPYC, Intel Xeon).", "r²SCAN relaxation, 128 runs (186 atoms): 113 to 1,153 s each on 16 vCPUs (AMD EPYC, Intel Xeon).", "HSE06 single point, 4 runs (186 atoms): 591 to 1,228 s each on 16 vCPUs (AMD EPYC, Intel Xeon)."]}